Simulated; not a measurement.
{"formula": "SrAl2O4", "space_group": "P6_3", "property": "Seebeck coefficient against doping and temperature", "of": {"carriers": "electrons"}, "method": {"name": "Boltzmann equation at a constant relaxation time, on HSE06's bands with spin–orbit coupling, as our own script fitted them to its levels and r²SCAN's", "program": "The DFT code and BoltzTraP2 26.3.1", "known_error": "In our only tests with gaps over 1 eV in r²SCAN, on three oxides and TiCoSb, whose gaps reach 2.2 eV, it fell short of all 14 measured coefficients, typically by a third. Our checks add no k-points between the lines that a note describes, so a value can occasionally be off by several times what they show, above all where many bands cross near an edge, as in a supercell."}, "notes": ["Each mass is that of one parabolic band with as many electrons and the same conductivity or Seebeck coefficient.", "The values without an axis are for grains of all orientations side by side.", "While one sign of carrier conducts, the coefficient depends on how the relaxation time changes with energy, and not on its length. The second set of values has scattering in proportion to the density of states, which in doped crystals missed measurements by more, nearly always falling short, and sometimes had the wrong sign.", "The highest power factor is sought among the dopings of 10¹⁷ to 10²¹ per cm³ that give the coefficient the carriers' own sign, and leave the Fermi level within 0.5 eV of the gap.", "Doping only moves the Fermi level in the static crystal's bands, which is crude at 10²¹ per cm³. Phonon drag and polarons are left out, and whether the crystal can be so doped or so heated isn't calculated.", "The remaining notes are on the crystal's structure and ground state.", "A real form can lie above another if it is made at high pressure or temperature. DFT can also misrank two forms, as r²SCAN puts rutile above anatase, and hcp Co above bcc.", "The gap in r²SCAN is typically 20 to 30% too narrow, by our tests."], "caution": "Some of these results are doubtful; see the notes after them.", "values": {"net_doping_per_cm3": [1e+18, 1e+19, 1e+20, 1e+21], "seebeck_coefficient_microvolt_per_K": {"300 K": [-384, -196, -59, null], "600 K": [-475, -280, -110, null], "900 K": [-528, -331, -150, null]}, "seebeck_coefficient_with_scattering_by_density_of_states_microvolt_per_K": {"300 K": [-340, -156, -38, null], "600 K": [-428, -235, -76, null], "900 K": [-480, -284, -109, null]}, "seebeck_coefficient_by_axis_microvolt_per_K": {"a": {"300 K": [-384, -196, -60, null], "600 K": [-475, -280, -110, null], "900 K": [-528, -331, -150, null]}, "c": {"300 K": [-384, -196, -59, null], "600 K": [-474, -279, -110, null], "900 K": [-527, -331, -150, null]}}, "conductivity_over_relaxation_time_1e18_per_ohm_m_s": {"300 K": [0.065, 0.64, 6.2, null], "600 K": [0.063, 0.63, 6.1, null], "900 K": [0.062, 0.62, 6.0, null]}, "conductivity_over_relaxation_time_by_axis_1e18_per_ohm_m_s": {"a": {"300 K": [0.065, 0.64, 6.3, null], "600 K": [0.063, 0.63, 6.2, null], "900 K": [0.062, 0.62, 6.0, null]}, "c": {"300 K": [0.065, 0.65, 6.2, null], "600 K": [0.063, 0.63, 6.1, null], "900 K": [0.062, 0.62, 6.0, null]}}, "fermi_level_above_the_conduction_band_bottom_eV": {"300 K": [-0.05, 0.02, 0.18, null], "600 K": [-0.16, -0.03, 0.16, null], "900 K": [-0.28, -0.1, 0.14, null]}, "conductivity_mass_in_electron_masses": {"300 K": [0.44, 0.44, 0.45, null], "600 K": [0.44, 0.45, 0.46, null], "900 K": [0.45, 0.46, 0.47, null]}, "seebeck_mass_in_electron_masses": {"300 K": [0.43, 0.43, 0.43, null], "600 K": [0.43, 0.43, 0.43, null], "900 K": [0.43, 0.43, 0.44, null]}, "highest_power_factor_over_relaxation_time_1e10_W_per_m_K2_s": {"300 K": 2.7, "600 K": 7.6, "900 K": 14}, "doping_at_that_power_factor_per_cm3": {"300 K": 3e+19, "600 K": 7e+19, "900 K": 1e+20}, "seebeck_coefficient_at_that_power_factor_microvolt_per_K": {"300 K": -128, "600 K": -136, "900 K": -135}, "gap_of_these_bands_eV": 5.83}, "structure": {"cell": {"a": 8.905, "c": 8.401}, "sites": [["Sr", "2a", 0, 0, 0], ["Sr", "2b", "1/3", "2/3", 0.0163], ["Sr", "2b", "1/3", "2/3", 0.478], ["Al", "6c", 0.016, 0.3391, 0.3122], ["Al", "6c", 0.0201, 0.3364, 0.7045], ["O", "6c", 0.0935, 0.5514, 0.2397], ["O", "6c", 0.0948, 0.3677, 0.5079], ["O", "6c", 0.1113, 0.231, 0.2202], ["O", "6c", 0.2081, 0.418, 0.8214]], "relaxed_in": "r²SCAN", "starting_structure": "a calculated one from the Materials Project"}, "ground_state": {"method": "r²SCAN", "program": "dft", "energy_above_hull_meV_per_atom": 7, "magnetic_order": "none"}, "notes_on_the_results": {"notes": ["The bands are r²SCAN's, corrected by a fit to HSE06's own levels at 33 k-points. Near the edges the fit misses a point that is left out of it by about 1 meV, on average.", "The bands have a gap of 5.83 eV, against a gap of 4.80 eV in r²SCAN with spin–orbit coupling.", "Within 0.3 eV of their bottom, the conduction bands have minima at Γ (one valley).", "The sums count the calculated bands' states within 1.2 eV of the band edges, with BoltzTraP2's limit on the Fermi function's argument (fd._FD_XMAX) set to 60. For the second set, our script finds the mean squared velocity at each energy in bins of 0.005 meV, on up to eight randomly shifted k-meshes.", "BoltzTraP2 interpolated the bands from 110 k-points that symmetry leaves distinct, and misses further points near the edges by about 2 meV. The crystal's lattice planes lie up to 8.4 Å apart, so each k-point near a band edge was put on a line of 20 across the zone, at right angles to those planes. As a check, the sums were repeated with lines of half as many, and with a Fourier series that is smoother from one line to the next, each time with other random shifts. That changes the given tables of Seebeck coefficients and conductivities by 5% or less, with a coefficient's size taken as at least 86 μV/K and at most 500.", "A null Seebeck coefficient at one doping is where the Fermi level would lie over 0.5 eV beyond the gap, which wasn't calculated.", "The remaining notes are on the crystal's structure and ground state.", "The crystal lies 7 meV per atom above another structure of this formula, a measured one (COD 2002284) in space group P2_1."]}, "run_times": {"this_property": ["r²SCAN+SOC single point with band energies, 6 runs (42 atoms, 3×3×3 k-mesh): from 36 s (bands at 4 k-points) to 3.1 min (bands at 43 k-points) on 16 vCPUs, summing to 10 min.", "Gaussian-process model of a hybrid's correction to the bands, 3 runs: 1 to 2 s each on 4 vCPUs (AMD EPYC), summing to 5 s.", "HSE06+SOC single point with band energies, 5 runs (42 atoms, 2×2×2 k-mesh, light settings): from 3.5 min to 4.6 min (both of those: bands at 6 k-points) on 32 vCPUs (AMD EPYC), summing to 21 min.", "BoltzTraP2, band interpolation and Boltzmann transport, 3 runs (42 atoms): from 35 s (56 bands, 60 irreducible k-points) to 41 s (58 bands, 110 irreducible k-points) on 4 vCPUs (AMD EPYC), summing to 1.9 min.", "BoltzTraP2, band interpolation and search for valleys (42 atoms, 58 bands, 30 irreducible k-points): 2 s on 4 vCPUs (AMD EPYC).", "Together these used 14 vCPU-hours."]}}